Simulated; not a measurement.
{"formula": "Sr2NiCuSb2", "space_group": "P-6m2", "property": "electron–phonon coupling and superconductivity", "method": {"name": "Harmonic phonons and their coupling to the electrons by linear response in r²SCAN, without spin–orbit coupling, and then the isotropic Eliashberg equations, with an assumed μ* of 0.13, the conventional value (arXiv:cond-mat/9604124), which we take at the phonons' root mean square energy", "program": "dft", "known_error": "In our tests on 39 superconductors it gave 0.3 to 5.5 times the measured transition temperature, and typically 1.3 times, on 20 its λ was typically 1.5 times the value inferred from experiment, and a few metals that hardly superconduct, or don't, got transitions of up to 12 K."}, "notes": ["The mesh of phonons stands for a supercell 13 Å wide. The electrons' smearing of 0.4 eV, with which the phonons were calculated, can hide a weak charge-density wave. For the sums over the Fermi surface, the phonons and their coupling were interpolated onto a much denser mesh.", "A transition temperature of zero means that none was found down to 0.1 K."], "caution": "Some of these results are doubtful; see the notes after them.", "structure": {"cell": {"a": 4.389, "c": 9.119}, "sites": [["Sr", "2g", 0, 0, 0.2468], ["Ni", "1c", "1/3", "2/3", 0], ["Cu", "1f", "2/3", "1/3", 0.5], ["Sb", "1d", "1/3", "2/3", 0.5], ["Sb", "1e", "2/3", "1/3", 0]], "relaxed_in": "r²SCAN+rVV10", "starting_structure": "a calculated one from the Open Quantum Materials Database"}, "values": {"electron_phonon_coupling_lambda": 0.2, "lambda_by_the_element_that_moves": {"Sr": 0.06, "Ni": 0.06, "Cu": 0.02, "Sb": 0.06}, "three_lowest_branches_share_of_lambda_percent": 21, "most_strongly_coupled_share_of_the_zone_that_gives_half_of_lambda_percent": 37, "superconducting_temperature_K": 0.0, "superconducting_temperature_at_other_mu_star_K": {"0.10": 0, "0.16": 0}, "superconducting_temperature_anisotropic_K": 0.0, "sommerfeld_coefficient_with_phonon_enhancement_mJ_per_K2_per_mol_of_formula_units": 7.4, "states_of_both_spins_at_fermi_level_per_eV_per_atom": 0.43, "plasma_energy_eV": 3.1, "root_mean_square_fermi_speed_1e6_m_per_s": 0.47, "coupling_weighted_logarithmic_mean_phonon_energy_meV": 13, "coupling_weighted_root_mean_square_phonon_energy_meV": 16, "lambda_times_mean_square_phonon_energy_meV2": 49, "phonon_energy_below_which_half_of_lambda_lies_meV": 13, "highest_phonon_energy_meV": 26}, "ground_state": {"method": "r²SCAN+rVV10", "program": "dft", "energy_above_hull_meV_per_atom": 40, "magnetic_order": "none"}, "notes_on_the_results": {"notes": ["The values aren't for the structure given, but for the one to which it relaxes again in r²SCAN without dispersion forces, where its volume is 1.6% larger.", "The density of states is averaged over much less than 0.1 eV, and a mean over that range differs from it.", "With an eighth of the points on the mesh for the Fermi surface, λ comes out 1% lower. The full mesh's density of states is within 3% of the converged one. The phonons' own mesh wasn't refined. At q = (0.5, 0, 0) and q = (0.5, 0, 0.5) in the reciprocal axes of the cell that is given, where a distortion would double the primitive cell, the phonons are merely interpolated, so an instability there could be missed."]}, "run_times": {"this_property": ["r²SCAN single point, 2 runs (6 atoms): 19 s (81 k-points) and 32 s (726 k-points) on 4 vCPUs (Intel Xeon).", "r²SCAN relaxation (6 atoms, 324 k-points, 5 steps): 30 s on 4 vCPUs (Intel Xeon).", "r²SCAN relaxation (6 atoms, 726 k-points, 4 steps): 13 s on 16 vCPUs (Intel Xeon).", "r²SCAN DFPT electron–phonon coupling with its ground state, Boltzmann resistivity and Eliashberg equations (6 atoms, 486 k-points, 18-point q-mesh, 3,888-point fine k- and q-mesh): 14 min on 60 vCPUs (Intel Xeon).", "Together these used 14 vCPU-hours."]}}